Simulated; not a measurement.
{"formula": "PbYbF7", "space_group": "P2_1", "property": "magnetic ground state among collinear orders", "method": {"name": "r²SCAN", "program": "dft", "known_error": "On compounds of Ce, Yb and the actinides in our tests, it told rightly whether a magnet has a net moment or is an antiferromagnet in 29 of 41, and gave moments to 30 of 43 that have no magnetic order. Its competing phases and elements may have used any of our builds. Put on one zero, their energies agreed within 0.13 meV per atom in nine of ten, but about one magnetic run in fifty ended in another state."}, "notes": ["The moments are spins alone, and a site's is that within a sphere whose radius is about 0.4 of its atom's shortest bond.", "The values with spin–orbit coupling rest on a further run, with no atom moved and the spins started along c. All the others leave it out.", "r²SCAN binds trivalent Yb too weakly, by about 0.6 eV for each Yb atom beyond its usual error, and divalent YbCl₂ by 0.4, in our tests against measurement. It also puts Yb's filled 4f levels too high, which narrows the gap of a compound of divalent Yb or closes it.", "Beside the open 4f shell of trivalent Ce, Eu or Yb, the gap in r²SCAN usually opens at the 4f levels, and was 4 to 8 times too narrow in our tests on five oxides.", "With spin–orbit coupling a gap in r²SCAN is usually too narrow, so it needn't be nearer the real one than the gap without."], "caution": "Some of these results are doubtful; see the notes after them.", "values": {"magnetic_order": "ferromagnetic", "kind_of_order_is_decided_in_this_method": false, "net_moment_μB_per_formula_unit": 1.0, "magnetisation_T": 0.086, "site_moments_μB": {"Yb": 0.98}, "with_spin_orbit": {"sizes_of_spin_moments_μB": {"Yb": 0.89}, "net_spin_moment_μB_per_formula_unit": 0.91}, "without_it_on_the_same_k_points": {"sizes_of_spin_moments_μB": {"Yb": 0.98}, "net_spin_moment_μB_per_formula_unit": 1.0}, "list_of_orders": [{"order": "parallel spins", "energy_meV_per_magnetic_atom": 0}, {"order": "spins opposed in none of the Yb–Yb pairs at 4.29 Å, all at 5.96 Å and none at 6.46 Å", "energy_meV_per_magnetic_atom": 0.0}, {"order": "spins opposed in none of the Yb–Yb pairs at 4.29 Å, none at 5.96 Å and all at 6.46 Å", "energy_meV_per_magnetic_atom": 0.0}, {"order": "spins opposed in none of the Yb–Yb pairs at 4.29 Å, all at 5.96 Å and all at 6.46 Å", "energy_meV_per_magnetic_atom": 0.0}, {"order": "spins opposed in all of the Yb–Yb pairs at 4.29 Å, none at 5.96 Å and none at 6.46 Å", "energy_meV_per_magnetic_atom": 0.2}]}, "structure": {"cell": {"a": 5.958, "b": 5.673, "c": 8.201, "beta": 102.6}, "sites": [["Pb", "2a", 0.1876, 0, 0.2699], ["Yb", "2a", 0.3468, 0.9925, 0.8123], ["F", "2a", 0.0347, 0.2143, 0.7352], ["F", "2a", 0.1065, 0.6979, 0.7365], ["F", "2a", 0.1192, 0.9733, 0.0131], ["F", "2a", 0.242, 0.9859, 0.5257], ["F", "2a", 0.3664, 0.3185, 0.2851], ["F", "2a", 0.4806, 0.795, 0.2926], ["F", "2a", 0.4955, 0.7122, 0.9826]], "relaxed_in": "r²SCAN", "starting_structure": "a guess, made by putting other elements into another crystal's structure, and relaxing or resizing it with learned potentials"}, "ground_state": {"method": "r²SCAN", "program": "dft", "energy_above_hull_meV_per_atom": 0}, "notes_on_the_results": {"notes": ["By their coarse meshes of k-points, the list's energies can be several meV off.", "The lowest orders that were compared lie within 1 meV per magnetic atom of each other, so in this method the crystal would order only below about 10 K, if at all, unless other pairs of spins couple more strongly.", "The magnetic order is undecided, since the lowest states are too close to rank with confidence. One of them has opposed spins and no net moment, and the values are for another. The pairs that F bridges at over 140° are Yb–F–Yb at 4.29 Å (168°).", "This is the lowest state found from 11 collinear starts. The list's distances and energies, per Yb, are from rougher runs with fewer k-points, on the structure relaxed from parallel spins. The gap depends on the order: in r²SCAN and on the same k-points, another state, with opposed spins and no net moment, has a gap that is 0.09 eV wider. The list leaves out further states, from +0.1 up."]}}